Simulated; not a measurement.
{"formula": "ZrTi2AuO", "space_group": "P4/mmm", "property": "Mössbauer parameters", "of": {"nucleus": "197Au"}, "method": {"name": "r²SCAN", "program": "dft", "known_error": "Those of linear gold(I) were 11 to 38% too small, and those of square-planar gold(III) up to 1.9 mm/s off, most of all where the measured one is near zero. These runs use the DFT code's usual PAW data, as the ground state did."}, "notes": ["The hyperfine field rests on the calculated magnetic order, leaves out its orbital and dipolar parts, which can be as large, and isn't given as a value. It has hardly been tested at this nucleus, and may be several times off.", "Spin–orbit coupling is left out, which can move the gradients at and beside Au. In our tests it moved some heavy elements' by next to nothing, and Bi's in Bi₂Se₃ by over half.", "The gradients are those of the magnetic state, whose order, uneven filling of the orbitals or slight distortion can give a site a gradient or an asymmetry that the structure's symmetry forbids.", "A range runs over a site's atoms, which the magnetic state makes differ.", "The line was fitted to shifts from −1.47 to +2.45 mm/s, so one outside that range may be further off.", "The remaining notes are on the crystal's structure and ground state.", "r²SCAN can give a metal moments that are too large, or that the real one lacks, and can choose the wrong order."], "caution": "The crystal's structure or ground state is in some doubt; see the notes after the results.", "structure": {"cell": {"a": 4.141, "c": 4.448}, "sites": [["Zr", "1a", 0, 0, 0], ["Ti", "2e", 0, 0.5, 0.5], ["Au", "1c", 0.5, 0.5, 0], ["O", "1b", 0, 0, 0.5]], "relaxed_in": "r²SCAN", "starting_structure": "a calculated one from the Alexandria database"}, "values": {"sites": {"Au": {"isomer_shift_mm_per_s": null, "quadrupole_splitting_mm_per_s": {"from": 0.32, "to": 0.73}, "Vzz_1e21_V_per_m2": {"from": 3.03, "to": 6.89}, "asymmetry": 0, "Vzz_axis": "along c", "contact_hyperfine_field_T": null}}}, "ground_state": {"method": "r²SCAN", "program": "dft", "energy_above_hull_meV_per_atom": 31, "magnetic_order": "antiferromagnetic"}, "notes_on_the_results": {"notes": ["The parameters are for atoms at rest. Velocities are for the γ ray of 77.3 keV. The splitting has the sign of eQVzz, for the ground level's tabulated quadrupole moment Q of +547 mb (Stone, IAEA, INDC(NDS)-0833, 2021).", "At Au the isomer shift comes out as +4.50 to +4.72 mm/s.", "At Au the calculation gives a contact hyperfine field of zero.", "By Löwdin's projections in the DFT code, Au's d orbitals hold 9.51 electrons, and dxy + dx²−y² − (dxz + dyz)/2 − dz² is −0.02, with z along the axis of Vzz. These counts move charge from anions to cations, so they compare only between sites with like neighbours, and to about 0.03 electron. A positive imbalance makes Vzz more positive, but uneven p orbitals, which aren't counted, often outweigh it.", "The isomer shift is against a source in Pt, from the density at the nucleus by a straight line that is fitted to the measured shifts of 12 sites. It misses those by nearly a fifth of their range, so the shift isn't given as a value.", "The remaining notes are on the crystal's structure and ground state.", "In its magnetic order, a distortion shifts atoms by up to 0.04 Å, which is averaged out in the structure that is given."]}, "run_times": {"this_property": ["r²SCAN single point with electric field gradients (20 atoms, 9×9×9 k-mesh, spin-polarised): 3.9 min on 16 vCPUs (Intel Xeon).", "r²SCAN single point with electric field gradients on a coarser k-mesh as a check (20 atoms, 7×7×7 k-mesh, spin-polarised): 2.5 min on 4 vCPUs (Intel Xeon).", "r²SCAN single point (20 atoms, 288 k-points, spin-polarised): 32 s on 16 vCPUs (AMD EPYC).", "Together these used 80 vCPU-minutes."]}}